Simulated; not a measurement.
{"formula": "Cu8ZnIn3", "space_group": "R3m", "property": "plasma frequency and Fermi velocity", "method": {"name": "r²SCAN", "program": "The DFT code and BoltzTraP2 26.3.1", "known_error": "In our tests on 28 metals, its plasma frequencies missed the measured ones by 13% in the median and were mostly too high, most of all in the magnets Fe and FeSn, at 1.7 and 2.6 times the measured."}, "notes": ["BoltzTraP2 interpolated the bands from 826 irreducible k-points. The sums over the Fermi surface are at 300 K, without spin–orbit coupling. The plasma frequency is Drude's, unscreened. All electrons are taken to have one mean free path λ, which isn't calculated. Correlations that make electrons heavier are left out."], "values": {"plasma_frequency_eV": 6.8, "rms_fermi_velocity_1e5_m_per_s": 9.06, "resistivity_times_mean_free_path_1e-16_ohm_m2": 10.1, "lowest_plasma_frequency_eV": 6.76, "highest_plasma_frequency_eV": 6.88, "resistivity_times_mean_free_path_along_best_axis_1e-16_ohm_m2": 10.1, "resistivity_times_mean_free_path_along_worst_axis_1e-16_ohm_m2": 10.1}, "structure": {"cell": {"a": 4.927, "c": 24.283}, "sites": [["Cu", "3a", 0, 0, 0], ["Cu", "3a", 0, 0, 0.5001], ["Cu", "9b", 0.166, 0.834, 0.0845], ["Cu", "9b", 0.1667, 0.8333, 0.5821], ["Zn", "3a", 0, 0, 0.185], ["In", "3a", 0, 0, 0.3072], ["In", "3a", 0, 0, 0.6887], ["In", "3a", 0, 0, 0.8157]], "relaxed_in": "r²SCAN", "starting_structure": "a calculated one from the Alexandria database"}, "ground_state": {"method": "r²SCAN", "program": "dft", "energy_above_hull_meV_per_atom": 42, "magnetic_order": "none"}, "notes_on_the_results": {"notes": ["The plasma frequency is 6.76 eV in the ab plane and 6.88 along c, with a root mean square of 6.80. On their own k-mesh, these sums have 0.31 states per eV and atom at the Fermi level."]}, "run_times": {"this_property": ["r²SCAN single point with band energies (12 atoms, 256 k-points, bands at 58 k-points): 32 s on 4 vCPUs (AMD EPYC).", "r²SCAN single point with band energies, 6 runs (12 atoms, 256 k-points): from 17 s (bands at 132 k-points) to 61 s (bands at 826 k-points) on 16 vCPUs (AMD EPYC), summing to 3.5 min.", "BoltzTraP2, band interpolation and Boltzmann transport, 4 runs (12 atoms, 6 bands): from 17 s (826 irreducible k-points) to 22 s (58 irreducible k-points) on 4 vCPUs, summing to 78 s.", "Together these used 64 vCPU-minutes."]}}